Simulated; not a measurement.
{"step": "CH3CH(CH3)OH* → CH3C(CH3)OH* + H*", "covered_by": "O*, 10 in the cell, or 9.8 a nm²", "face": "Ru(0001)", "about": "Part of a network of reactions for the thermal atomic layer deposition of Ru on itself. The slab was cut from the crystal at rev-vdW-DF2's lattice (a = 2.711, c = 4.276 Å), and is 6.4 Å thick, with its lowest 50% of atoms held. In rev-vdW-DF2's tests of this slab with Cl, CO and an adatom, a finer k-mesh than the energies' moved an energy of adsorption by up to 0.01 eV (0.5%), a wider cell (where the site was the same) by 0.01 eV (0.6%), and more held layers by 0.07 eV (3.3%), where the percentages are of those energies' mean size.", "method": "Plane-wave PAW DFT in our DFT code. rev-vdW-DF2 made the structures and vibrations, from starts that learned potentials proposed, and r²SCAN+rVV10, optB88-vdW and RPBE are single points on those structures. optB88-vdW is close kin to rev-vdW-DF2, so their agreement shows little. RPBE has no dispersion, so it binds large fragments too weakly, to the slab and to each other. A star marks what is adsorbed. Energies are electronic, with no zero-point energy unless they say so. PET-MAD ran with D3 dispersion. The slab is Ru64, with its lowest 32 atoms held, in a cell of 1.02 nm² by 25 Å, with a dipole correction. Its k-mesh is 2×2 shifted for structures and 3×3 shifted for energies, which are extrapolated from a Gaussian smearing of 0.2 eV. Each energy had a search for lower electronic states. rev-vdW-DF2's also tested for a magnet, and the other methods have spin only where it found one. In a bond or a structure the slab's atoms are marked (s) and the layer's (l), and z is from the slab's highest atom under the layer alone. Atoms count as bonded within 1.22 times the sum of their covalent radii plus 0.1 Å, and hollows of different stacking aren't told apart. Wavenumbers are with the slab held still, so by the reduced mass the stretch of a bond to one of its atoms is too low, by up to about half where that atom is much the lighter. The layer is held still too, so the stretch of a heavy atom's bond to one of its light atoms can be several times too low. The layer's copies are spectators, and whatever the equation names is added to them. Every structure has that same count, which stay whole on the slab but are arranged anew, and its energy is taken against the layer alone, as its own search arranged it, which needn't be the lowest way. What is added can squeeze the spectators into the rest of a small cell, which can cost more than on a wide face at this coverage. Only a metal atom that is added, bare or in a complex, may bond to spectators, and not if one of its ligands is their like. Any other bond to one counts as another species, and so as another step. Whether such a layer would form, or last at a process's temperature, isn't tested here. Each reactant and product is at its lowest found, in a cell of its own with the whole layer.", "the_layer_alone_in_rev-vdW-DF2": {"copies_by_their_bonds": {"O to 3 Ru": 10}}, "search": "The learned potential PET-MAD began 18 scans and 40 guesses with the bonds half made, tried tops in 64 further arrangements of the spectators, and refined the lowest. DFT tried 3 of its lowest paths, and a lower one may exist. Moves between sites, of the spectators too, are taken to be faster than the step.", "known_errors": ["Against 15 barriers of small molecules on Ru, Rh, Ir and NiAl, derived from measurements (three are those of functionals that match molecular beams, one of them RPBE), the mean absolute error was 0.41 eV (46% of the mean size) in rev-vdW-DF2, 0.50 (55%) in r²SCAN+rVV10, 0.35 (39%) in optB88-vdW and 0.16 (18%) in RPBE. On average rev-vdW-DF2 put the 7 from the gas 0.56 eV (77%) too low, the 5 splittings on the surface 0.29 eV (31%) too low and the 3 recombinations 0.28 eV (22%) too high. In rev-vdW-DF2, 29 differences between them of over 0.2 eV (0.87 on average) were 58% off, and 86% had the right sign. So rev-vdW-DF2 missed our pass mark (0.2 eV and 25%, with differences under 50% off and 85% right in sign). RPBE met it. Trends between faces are barely tested. No measured case had a halogen, a precursor or a large ligand, or was on Mo or a silicide.", "That check is of clean faces. Among spectators only two values were checked, water's binding among O on Ru and CO's barrier to burning among O on Rh (with 0.44 of a layer, against the measured 0.5), and the mean absolute error was 0.18 eV (20% of the mean size) in rev-vdW-DF2, 0.33 (37%) in r²SCAN+rVV10, 0.18 (21%) in optB88-vdW and 0.27 (30%) in RPBE. These are too few for a pass.", "A lower arrangement may exist. A fragment that is no step's reactant has seldom had such a start.", "Of 161 random states and tops on covered faces, a search twice as long from another seed found one lower by over 0.1 eV for 29 (18%), by 1.12 eV at most, and only a higher one for 25. It found one for 1 of the 2 that had none.", "In 14 random cases with no spin in the narrower cells, VASP's r²SCAN+rVV10 gave the saddles' heights over their two ends within 0.008 eV of this program's on average (1.0% of their mean size), and 0.04 eV at worst."], "outcome": "The top is a saddle that was converged on DFT's forces, with a negative curvature along its mode. DFT relaxations from its two sides gave the structures before and after it. Those could stop at 0.05 eV/Å, so either may be a shelf and no true minimum.", "top_above_the_reactants_eV": {"covered": {"rev-vdW-DF2": 1.6, "r²SCAN+rVV10": 1.6, "optB88-vdW": 1.68, "RPBE": 1.85, "range": "0.25 eV, 15% of their mean size (0.08 eV without RPBE)"}, "clean": {"rev-vdW-DF2": 0.81, "r²SCAN+rVV10": 0.78, "optB88-vdW": 0.92, "RPBE": 1.16}}, "top_above_the_free_molecule_eV": {"covered": {"rev-vdW-DF2": 0.37, "r²SCAN+rVV10": 0.14, "optB88-vdW": 0.35, "RPBE": 1.61, "range": "1.47 eV, 238% of their mean size (0.23 eV without RPBE)", "signs": "agree"}, "clean": {"rev-vdW-DF2": -0.1, "r²SCAN+rVV10": -0.32, "optB88-vdW": -0.05, "RPBE": 1.14}}, "rates": {"about": "By transition-state theory, at kT/h over the highest in free energy of the top and the two sides, with no tunnelling, diffusion or count of equivalent paths. Where two fragments meet, a constant is per site, and is to be multiplied by both coverages. The adsorbate's atoms vibrate harmonically on a rigid slab, with imaginary modes and those under 50 cm⁻¹ raised to that, which understates the entropy of what is loosely bound. They leave out the layer's own vibrations and the entropy of its arrangements. The products apart have no energy here, so no rise to them is counted.", "°C": [200, 300, 400], "forward": {"rev-vdW-DF2_zero_point_change_to_the_top_eV": -0.21, "rev-vdW-DF2_prefactor_over_the_top_at_300_°C_per_s": "5.9e+12", "log10_rate_constant_per_s": {"rev-vdW-DF2": [-2.2, 0.5, 2.4], "r²SCAN+rVV10": [-2.2, 0.5, 2.4], "optB88-vdW": [-3.0, -0.2, 1.8], "RPBE": [-4.8, -1.7, 0.6], "range": [2.6, 2.2, 1.8], "range_without_RPBE": [0.8, 0.7, 0.6]}}, "from_the_gas": {"about": "Of an ideal gas that is trapped at every collision, and then either leaves or takes this step, on 15 sites a nm². It assumes a free way to where the path begins, which may be a ready hole in the layer, so the real chance may be orders of magnitude lower.", "collisions_per_site_and_s_at_10_Pa": [10000.0, 9500.0, 8700.0], "log10_chance_per_collision_if_the_way_in_is_free": {"rev-vdW-DF2": [-6.3, -5.8, -5.3], "r²SCAN+rVV10": [-3.8, -3.7, -3.5], "optB88-vdW": [-6.1, -5.5, -5.1], "RPBE": [-19.5, -16.6, -14.5], "range": [15.7, 12.9, 11.0], "range_without_RPBE": [2.5, 2.1, 1.8]}}}, "in_rev-vdW-DF2": {"apart": {"CH3CH(CH3)OH*": "O to 1 Ru", "H*": "H to 3 Ru"}, "along_the_path": {"before": {"eV_against_the_top_on_the_structures_mesh": -0.69, "parting_C5–H6_Å": 1.18, "bonded": "H to 1 Ru"}, "top": {"eV_against_the_top_on_the_structures_mesh": 0.0, "parting_C5–H6_Å": 1.72, "bonded": "H to 1 Ru"}, "after": {"eV_against_the_top_on_the_structures_mesh": -0.08, "parting_C5–H6_Å": 2.31, "bonded": "H to 3 Ru"}}, "at_the_top": {"bonds_to_the_slab_Å": {"H6–Ru(s)": [2.0]}, "own_bonds_Å": {"C1–C5": 1.49, "C5–C7": 1.49, "C5–O11": 1.34}, "bader_charge_e": 0.3, "bader_charges_e": {"C1": 0.02, "C5": 0.6, "C7": 0.01, "O11": -1.06}, "work_function_eV": {"the_layer_alone": 6.38, "with_it": 4.87}, "wavenumbers_cm-1": "575i 21 43 59 128 158 170 250 278 368 445 549 570 692 750 844 902 961 1009 1088 1114 1307 1337 1357 1370 1410 1415 1431 1443 2906 2918 2998 3008 3047 3062 3528", "to_the_nearest_spectators_Å": ["H8–O(l) 2.47", "H4–O(l) 2.49", "H2–O(l) 2.53"], "structure_Å": "C1 0.00 0.00 3.32; H2 -0.92 0.48 2.96; H3 0.00 0.06 4.43; H4 0.89 0.53 2.95; C5 0.03 -1.45 2.97; H6 -0.12 -1.33 1.26; C7 -1.16 -2.30 3.26; H8 -1.06 -3.32 2.87; H9 -1.25 -2.36 4.37; H10 -2.09 -1.85 2.87; O11 1.24 -1.99 3.12; H12 1.23 -2.95 2.94; Ru(s) -1.34 -0.51 -0.09; O(l) -2.64 -4.31 1.25; O(l) 2.60 0.22 1.17; O(l) -2.69 0.25 1.17"}}, "doubts": ["Some of these results are doubtful; see the notes after them."], "notes_on_the_results": {"doubts": ["Past the top one product has yet to bond to the surface. DFT didn't follow the rest of the way, so the barrier may be too low."]}, "run_times": ["a search for a fragment's layers with the learned potential PET-MAD (82 atoms): 707 s on 16 vCPUs (AMD EPYC).", "anneals by molecular dynamics, and relaxations with a learned potential, and not DFT (74 atoms): 107 s on one shared H100.", "relaxations with a learned potential, and not DFT (74 atoms): 1 s on one shared H100.", "rev-vdW-DF2 relaxation of a slab in our DFT code, 4 runs (74 atoms): 36 to 42 s each on 16 vCPUs (AMD EPYC).", "rev-vdW-DF2 single point on a slab in our DFT code, with a search for lower electronic states, 4 runs (74 to 86 atoms): 19 to 292 s each on 16 vCPUs (AMD EPYC).", "a search for a fragment's poses with the learned potential PET-MAD (76 atoms): 499 s on 16 vCPUs (AMD EPYC).", "a search for a step's saddles with the learned potential PET-MAD, 2 runs (76 to 86 atoms): 849 to 1,836 s each on 16 vCPUs (AMD EPYC).", "a search for a fragment's poses among spectators with the learned potential PET-MAD (86 atoms): 368 s on 16 vCPUs (AMD EPYC).", "rev-vdW-DF2 search for a saddle and its ends in our DFT code, with the learned potential PET-MAD choosing the steps (86 atoms): 1,477 s on 16 vCPUs (Intel Xeon).", "r²SCAN+rVV10 single point on a slab in our DFT code, with a search for lower electronic states, 2 runs (74 to 86 atoms): 116 to 351 s each on 16 vCPUs (AMD EPYC, Intel Xeon).", "optB88-vdW single point on a slab in our DFT code, with a search for lower electronic states, 2 runs (74 to 86 atoms): 38 to 166 s each on 16 vCPUs (AMD EPYC, Intel Xeon).", "RPBE single point on a slab in our DFT code, with a search for lower electronic states, 2 runs (74 to 86 atoms): 33 to 120 s each on 16 vCPUs (AMD EPYC, Intel Xeon).", "rev-vdW-DF2 force constants of an adsorbate by finite differences in our DFT code, 2 runs (86 atoms): 593 to 615 s each on 16 vCPUs (AMD EPYC)."]}